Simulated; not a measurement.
{"formula": "TiRuPt", "space_group": "Cm", "property": "plasma frequency and Fermi velocity", "method": {"name": "r²SCAN", "program": "The DFT code and BoltzTraP2 26.3.1", "known_error": "In our tests on 28 metals, its plasma frequencies missed the measured ones by 13% in the median and were mostly too high, most of all in the magnets Fe and FeSn, at 1.7 and 2.6 times the measured."}, "notes": ["BoltzTraP2 interpolated the bands from 614 irreducible k-points. The sums over the Fermi surface are at 300 K, without spin–orbit coupling. The plasma frequency is Drude's, unscreened. All electrons are taken to have one mean free path λ, which isn't calculated. Correlations that make electrons heavier are left out."], "structure": {"cell": {"a": 8.67, "b": 3.9, "c": 5.427, "beta": 106.55}, "sites": [["Ti", "2a", 0, 0, 0], ["Ti", "2a", 0.2977, 0, 0.6123], ["Ru", "2a", 0.3244, 0, 0.1322], ["Ru", "2a", 0.6457, 0, 0.2971], ["Pt", "2a", 0.6534, 0, 0.8039], ["Pt", "2a", 0.9742, 0, 0.4811]], "relaxed_in": "r²SCAN", "starting_structure": "a calculated one from the Alexandria database"}, "values": {"plasma_frequency_eV": 4.08, "rms_fermi_velocity_1e5_m_per_s": 4.04, "resistivity_times_mean_free_path_1e-16_ohm_m2": 12.8, "lowest_plasma_frequency_eV": 3.1, "highest_plasma_frequency_eV": 4.67, "resistivity_times_mean_free_path_along_best_axis_1e-16_ohm_m2": 9.95, "resistivity_times_mean_free_path_along_worst_axis_1e-16_ohm_m2": 22.3}, "ground_state": {"method": "r²SCAN", "program": "dft", "energy_above_hull_meV_per_atom": 66, "magnetic_order": "none"}, "notes_on_the_results": {"notes": ["The plasma frequency is 4.67 eV along b, 4.31 at 5° from c and 3.10 at 5° from the normal to the bc plane, with a root mean square of 4.08. On their own k-mesh, these sums have 0.57 states per eV and atom at the Fermi level.", "The resistivity times λ is 9.95 × 10⁻¹⁶ Ω m² along b, 11.3 at 2° from c and 22.3 at 2° from the normal to the bc plane, with a harmonic mean of 12.8."]}, "run_times": {"this_property": ["r²SCAN single point with band energies, 3 runs (6 atoms, 540 k-points): from 13 s (bands at 262 k-points) to 18 s (bands at 614 k-points) on 16 vCPUs (AMD EPYC), summing to 47 s.", "BoltzTraP2, band interpolation and Boltzmann transport, 2 runs (6 atoms, 5 bands): 6 s (262 irreducible k-points) and 7 s (614 irreducible k-points) on 4 vCPUs (AMD EPYC).", "Together these used 13 vCPU-minutes."]}}